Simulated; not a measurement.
{"formula": "V2O5", "space_group": "Pnma", "property": "electric field gradients and quadrupole couplings", "method": {"name": "r²SCAN+rVV10", "program": "dft", "known_error": "In our tests on 74 crystals, 83 quadrupole couplings of various elements lay typically 10% from the measured ones, and within 25% four times in five, though small ones can be far off."}, "notes": ["The gradients are for atoms at rest. Vzz is the tensor's principal value of largest size. A coupling is the size of eQVzz/h, for the isotope's tabulated quadrupole moment Q (Stone, IAEA, INDC(NDS)-0833, 2021). A site's number counts its element's sites in the structure's order.", "The remaining notes are on the crystal's structure and ground state.", "A crystal with this formula and space group has been made, but this one began from another, predicted structure, and needn't have the same arrangement of atoms.", "In our tests on thirteen oxides of pentavalent V, the gap in r²SCAN was from 13% narrower than the measured one to 30% wider, and more often wider."], "caution": "Some of these results are doubtful; see the notes after them.", "structure": {"cell": {"a": 9.038, "b": 5.846, "c": 7.62}, "sites": [["V", "4c", 0.079, 0.25, 0.1822], ["V", "4c", 0.3211, 0.25, 0.8452], ["O", "4c", 0.192, 0.25, 0.7076], ["O", "4c", 0.2435, 0.25, 1.0592], ["O", "4c", 0.4378, 0.25, 0.4423], ["O", "8d", 0.0757, 0.4958, 0.316]], "relaxed_in": "r²SCAN+rVV10", "starting_structure": "a calculated one from the Materials Project"}, "values": {"sites": {"V1": {"Vzz_1e21_V_per_m2": -3.9, "asymmetry": 0.4, "Vzz_axis": "towards a neighbouring O", "isotope": "51V", "quadrupole_coupling_size_MHz": 4.91, "highest_NQR_line_MHz": 1.03}, "V2": {"Vzz_1e21_V_per_m2": -2.14, "asymmetry": 0.97, "isotope": "51V", "quadrupole_coupling_size_MHz": 2.69, "highest_NQR_line_MHz": 0.517}, "O1": {"Vzz_1e21_V_per_m2": -1.29, "asymmetry": 0.13, "isotope": "17O", "quadrupole_coupling_size_MHz": 0.801, "highest_NQR_line_MHz": 0.24}, "O2": {"Vzz_1e21_V_per_m2": 3.22, "asymmetry": 0.95, "isotope": "17O", "quadrupole_coupling_size_MHz": 1.99, "highest_NQR_line_MHz": 0.531}, "O3": {"Vzz_1e21_V_per_m2": 0.76, "asymmetry": 0.53, "isotope": "17O", "quadrupole_coupling_size_MHz": 0.471, "highest_NQR_line_MHz": 0.135}, "O4": {"Vzz_1e21_V_per_m2": 3.83, "asymmetry": 0.69, "isotope": "17O", "quadrupole_coupling_size_MHz": 2.37, "highest_NQR_line_MHz": 0.66}}}, "ground_state": {"method": "r²SCAN+rVV10", "program": "dft", "energy_above_hull_meV_per_atom": 55, "magnetic_order": "none"}, "notes_on_the_results": {"notes": ["By Löwdin's projections, V1's d orbitals hold 3.23 electrons, and dxy + dx²−y² − (dxz + dyz)/2 − dz² is −0.32, with z along the axis of Vzz; V2's d orbitals hold 3.25 electrons, and dxy + dx²−y² − (dxz + dyz)/2 − dz² is −0.30, with z along the axis of Vzz. These counts move charge from anions to cations, so they compare only between sites with like neighbours, and to about 0.03 electron. A positive imbalance makes Vzz more positive, but uneven p orbitals, which aren't counted, often outweigh it.", "Where the asymmetry is near 1, Vzz's sign and axis say little.", "The remaining notes are on the crystal's structure and ground state.", "The crystal's relaxation moved far from the starting structure.", "The crystal lies 55 meV per atom above another structure of this formula, one from our own calculations in space group P4/n.", "Another structure of this formula, a measured one (COD 2020756) in space group Pmmn, lies 42 meV per atom below the crystal."]}, "run_times": {"this_property": ["r²SCAN+rVV10 single point with electric field gradients (28 atoms, 96 k-points): 15 s on 16 vCPUs (AMD EPYC).", "r²SCAN+rVV10 single point (28 atoms, 96 k-points): 19 s on 16 vCPUs (AMD EPYC).", "Together these used 9.1 vCPU-minutes."]}}